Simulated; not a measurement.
{"formula": "Sr2ScWO6", "space_group": "P2_1/c", "property": "refractive index and optical absorption", "method": {"name": "r²SCAN+U by independent particles, moved to HSE06's gap, without excitons, local fields, phonons or spin–orbit coupling", "program": "dft", "known_error": "We have no test on magnets, and in our tests on 54 other crystals with direct gaps over 1.2 eV, it missed the refractive index measured below the gap by 3% on average."}, "notes": ["In a magnet one shift for all transitions is crude, and those within an ion's own shell, which colour many such crystals, are missing. If p, d or f levels of W form a band edge, spin–orbit coupling mixes them, which can brighten a weak or forbidden transition, though not one that parity forbids, and can shrink the spread between polarisations.", "Spin–orbit coupling, which is left out, may change the gap and this spectrum.", "The onsets share the error of HSE06's gap. In our one test on a magnet of a 4d or 5d metal HSE06's gap was about 2 eV wider than the measured one, and in 44 magnetic insulators of 3d metals it missed by 0.7 eV on average.", "The remaining notes are on the crystal's structure and ground state.", "The gap in r²SCAN+U may be too narrow, but a U on Mo or W can also open a gap in a crystal that is really a metal.", "The magnetic orders were compared without spin–orbit coupling, which is strong on W, and can change which is lowest.", "r²SCAN+U can choose the wrong magnetic order, or give one to a crystal that really has none.", "A U can give moments to a compound with one d electron that really has none, as it does the metal SrVO₃, and VO₂, whose ions really pair."], "caution": "Some of these results are doubtful; see the notes after them.", "structure": {"cell": {"a": 5.67, "b": 5.654, "c": 9.85, "beta": 124.75}, "sites": [["Sr", "4e", 0.2462, 0.0214, 0.7479], ["Sc", "2a", 0, 0, 0], ["W", "2d", 0.5, 0, 0.5], ["O", "4e", 0.1945, 0.2144, 0.4722], ["O", "4e", 0.268, 0.7323, 0.4734], ["O", "4e", 0.3064, 0.0082, 0.2546]], "relaxed_in": "r²SCAN+U (U = 3 eV on W)", "starting_structure": "a calculated one from the Alexandria database"}, "values": {"refractive_index_at_long_wavelengths": 2.27, "electronic_permittivity": 5.16, "refractive_index_at_589_nm": 2.29, "refractive_index_at_589_nm_by_polarisation": {"at 51° from a": 1.82, "along b": 2.3, "at 16° from c": 2.72}, "birefringence_at_long_wavelengths": 0.113, "birefringence_at_589_nm": 0.897, "abbe_number": null, "onset_of_direct_absorption_at_1_per_μm_eV": 1.51, "onset_above_band_gap_eV": 0.42, "onset_of_direct_absorption_at_10_per_μm_eV": 1.65, "direct_absorption_at_589_nm_per_μm": 13, "efficiency_of_an_ideal_solar_cell_0.5_μm_thick_by_direct_absorption_percent": 19.0}, "ground_state": {"method": "r²SCAN+U", "program": "dft", "energy_above_hull_meV_per_atom": 0, "magnetic_order": "antiferromagnetic"}, "notes_on_the_results": {"notes": ["Every transition is moved down by 0.09 eV, which makes the least direct gap 1.15 eV, as in HSE06. The band gap in HSE06 is 1.09 eV, and without phonons nothing is absorbed between the two.", "The transition across r²SCAN+U's least direct gap is weak: its Kane energy 2|p|²/m is 0.02 eV, as a mean over polarisations. Several states lie at each end, and the Kane energy is summed over those at one end. The first transition at that point whose mean Kane energy is 1 eV or more lies 2.80 eV higher.", "Direct absorption that is under 1 per μm, but can still matter in a thick piece, begins at the least direct gap of 1.15 eV.", "Some polarisation reaches 1 per μm at 1.41 eV, and at 1.67 eV all of them do, a spread of 0.26 eV. The first polarisation lies along b and the last at 23° from c, 90° apart.", "Up to 8 eV, the mean ε₂, smoothed by 0.1 eV, has peaks of 3.4 at 1.7 eV, 2.1 at 2.1 eV, 4.6 at 5.2 eV and 4.5 at 6.7 eV.", "Light of 589 nm lies above the direct gap, so the index there is the real part of a complex one, which we haven't tested and which can change fast with the wavelength. The mean index rises by 0.2143 from 656 to 486 nm, for an Abbe number of 5.9, which doesn't count, since the crystal absorbs at or near those wavelengths.", "The mean indices, the absorption, its onsets and the efficiency are from n and k averaged over the three principal polarisations, whose permittivities are the eigenvalues of the complex tensor. The electronic permittivity is the mean of those eigenvalues in the static limit, and so needn't be the mean index squared. At 589 nm the three polarisations have indices of 1.86, 2.30 and 2.71, and coefficients 4πk/λ of 2.0, 11 and 25 per μm. The principal polarisations aren't all linear here, so their indices differ from those of linear ones, which give the birefringence. The onsets that are given for single polarisations are for linear ones, which needn't be these. Where the polarisations differ much, a real film or powder can be far from their mean, depending on its grains' size and orientation.", "Sunlight (AM1.5G) offers 44.4 mA/cm² above the band gap of 1.09 eV, of which a film 500 nm thick on a mirror, with no reflection at its front, absorbs 26.2 by direct transitions. With only the radiative loss of a perfect absorber with that gap, a film's efficiency would be 19.0%.", "HSE06 can hold up moments and open a false gap in a compound of a 4d or 5d metal that is really a metal, as many ruthenates and molybdates are.", "The remaining notes are on the crystal's structure and ground state.", "The crystal's relaxation began in space group P-1 with 20 atoms in the primitive cell, and ended within 0.03 Å of the higher symmetry of space group P2_1/c.", "The lowest calculated mixture of competing phases rests on the fitted energy of W, with which that metal's compounds are usually off by 0.1 eV for each of its atoms, and seldom by over 0.3. Alloys and other metal-rich compounds of W are left out in r²SCAN+U, and one of them might lower the mixture.", "Relaxing the crystal in its magnetic order failed or led to another order, so its structure is not its own minimum."]}, "run_times": {"this_property": ["HSE06 single point with band energies, 2 runs (40 atoms, 18 k-points, bands at 9 k-points, spin-polarised): 74 s to 1.8 min each on 32 vCPUs (AMD EPYC).", "PBEsol+U single point, 2 runs (40 atoms, 9 k-points, spin-polarised): 21 to 25 s each on 4 vCPUs (AMD EPYC).", "PBEsol+U search for the lowest filling of the orbitals (40 atoms, 9 k-points, spin-polarised, light settings): 2.5 min on 4 vCPUs (AMD EPYC).", "r²SCAN+U single point with independent-particle optics (40 atoms, 80 k-points, 356 bands, k·p interpolation between the k-points, spin-polarised): 3.0 min on 16 vCPUs (AMD EPYC).", "r²SCAN+U single point with independent-particle optics (40 atoms, 80 k-points, 1 k-point for the optics, 131 empty bands, spin-polarised): 2.7 min on 16 vCPUs (AMD EPYC).", "Together these used 3.3 vCPU-hours."]}}